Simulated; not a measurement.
{"formula": "Ca2AuZnN", "space_group": "P2_1/m", "property": "plasma frequency and Fermi velocity", "method": {"name": "r²SCAN", "program": "The DFT code and BoltzTraP2 26.3.1", "known_error": "In our tests on 28 metals, its plasma frequencies missed the measured ones by 13% in the median and were mostly too high, most of all in the magnets Fe and FeSn, at 1.7 and 2.6 times the measured."}, "notes": ["BoltzTraP2 interpolated the bands from 296 irreducible k-points. The sums over the Fermi surface are at 300 K, without spin–orbit coupling. The plasma frequency is Drude's, unscreened. All electrons are taken to have one mean free path λ, which isn't calculated. Correlations that make electrons heavier are left out."], "values": {"plasma_frequency_eV": 3.38, "rms_fermi_velocity_1e5_m_per_s": 4.99, "resistivity_times_mean_free_path_1e-16_ohm_m2": 23.9, "lowest_plasma_frequency_eV": 1.65, "highest_plasma_frequency_eV": 5.01, "resistivity_times_mean_free_path_along_best_axis_1e-16_ohm_m2": 12.5, "resistivity_times_mean_free_path_along_worst_axis_1e-16_ohm_m2": 69.6}, "structure": {"cell": {"a": 7.33, "b": 3.638, "c": 7.796, "beta": 112.32}, "sites": [["Ca", "2e", 0.126, 0.25, 0.3722], ["Ca", "2e", 0.1991, 0.25, 0.9927], ["Au", "2e", 0.6713, 0.25, 0.2919], ["Zn", "2e", 0.5632, 0.25, 0.6438], ["N", "2e", 0.8432, 0.25, 0.8145]], "relaxed_in": "r²SCAN", "starting_structure": "a calculated one from the Alexandria database"}, "ground_state": {"method": "r²SCAN", "program": "dft", "energy_above_hull_meV_per_atom": 53, "magnetic_order": "none"}, "notes_on_the_results": {"notes": ["The plasma frequency is 5.01 eV along b, 2.52 at 4° from a and 1.65 at 4° from the normal to the ab plane, with a root mean square of 3.38. On their own k-mesh, these sums have 0.34 states per eV and atom at the Fermi level.", "The resistivity times λ is 12.5 × 10⁻¹⁶ Ω m² along b, 31.9 at 5° from a and 69.6 at 5° from the normal to the ab plane, with a harmonic mean of 23.9."]}, "run_times": {"this_property": ["r²SCAN single point with band energies, 3 runs (10 atoms, 240 k-points): from 12 s (bands at 296 k-points) to 13 s (bands at 320 k-points) on 16 vCPUs (AMD EPYC), summing to 38 s.", "BoltzTraP2, band interpolation and Boltzmann transport, 2 runs (10 atoms, 3 bands): 3 s (117 irreducible k-points) and 3 s (296 irreducible k-points) on 4 vCPUs (AMD EPYC).", "Together these used 11 vCPU-minutes."]}}